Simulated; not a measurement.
{"formula": "YNi3Si2", "space_group": "P6_3/mmc", "property": "orbital make-up of the electronic states", "method": {"name": "r²SCAN, with Löwdin's projections of the states", "program": "our DFT code", "known_error": "In our tests on 61 crystals, our DFT code and VASP agreed within 0.05 eV on a centre and 1 point on a share nine times in ten, but another choice of orbitals often changes a share by 10 to 60% of itself, and typically moves a centre by 0.1 eV, or by 0.3 for an early metal's d and 0.7 for a metal's p."}, "notes": ["Our DFT code projects the states on free atoms' orbitals, made orthogonal by Löwdin's method, and our own script averages over energy, so counts and shares are approximate.", "A shell's centre is the mean energy of the middle 80% of its filled states, over all its element's atoms, and its marks are the means around their 10% and 90% points. Its count includes its share of the bonds, so a formally empty shell has one too.", "Energies are from the Fermi level, and states are counted down to −12 eV, or −17 for Y 4d and Si 3p. A shell may have gaps between its marks, so its centre is a mean and needn't be a level. Weight in a distant band can pull a mark far out, and the centre too.", "Densities of states are of both spins, and are converged to about 5%, except beside narrow peaks and in dips. Those at the Fermi level are averaged over about 0.1 eV, so beside a steep edge they take in its tail.", "The rest of the states lies in shells that aren't named, such as most elements' outer s, or in no orbital, as between the atoms. Most metals' empty p shells aren't projected on, so their neighbours' counts and shares take in part of that weight.", "The d shell of Y is wide enough to take in part of the neighbours' states, so its weight in the filled states and at the Fermi level can be too high."], "caution": "The crystal's structure or ground state is in some doubt; see the notes after the results.", "structure": {"cell": {"a": 3.904, "c": 12.906}, "sites": [["Y", "2b", 0, 0, 0.25], ["Ni", "2a", 0, 0, 0], ["Ni", "4f", "1/3", "2/3", 0.0847], ["Si", "4f", "1/3", "2/3", 0.5962]], "relaxed_in": "r²SCAN", "starting_structure": "a calculated one from the Alexandria database"}, "values": {"filled_shells": {"Y 4d": {"electrons_per_atom": 2.2, "centre_eV": -2.49, "lower_mark_eV": -7.1, "upper_mark_eV": -0.3}, "Ni 3d": {"electrons_per_atom": 8.9, "centre_eV": -2.28, "lower_mark_eV": -4.1, "upper_mark_eV": -1.0}, "Si 3p": {"electrons_per_atom": 3.1, "centre_eV": -3.79, "lower_mark_eV": -6.4, "upper_mark_eV": -0.9}}, "states_at_the_fermi_level_per_eV_per_atom": 0.58, "mean_states_per_eV_per_atom_in_ranges_from_the_fermi_level": {"−1.5 to 0 eV": 1.06, "−0.3 to 0 eV": 0.59, "0 to 0.3 eV": 0.49, "0 to 1.5 eV": 0.39}, "shares_at_the_fermi_level_percent": {"Ni 3d": 47, "Y 4d": 25, "Si 3p": 19, "the rest": 9}, "states_at_the_fermi_level_per_eV_per_atom_of_its_element": {"Y 4d": 0.87, "Ni 3d": 0.54, "Si 3p": 0.32}}, "ground_state": {"method": "r²SCAN", "program": "our DFT code", "energy_above_hull_meV_per_atom": 34, "magnetic_order": "none"}, "notes_on_the_results": {"notes": ["Within 1.5 eV of the Fermi level the density of states, per eV and atom and averaged over about 0.1 eV, is highest (2.44) at −1.30 eV. It stays above half of that from −2.48 to −1.12 eV, which reaches beyond those 1.5 eV. Within 1.5 eV of the Fermi level it is lowest (0.30) at the upper end of that range.", "The remaining notes are on the crystal's structure and ground state.", "The crystal lies 34 meV per atom above another structure of this formula, one from Alexandria in space group C2/m."]}, "run_times": {"this_property": ["Our DFT code, r²SCAN single point with density of states (12 atoms, 363 k-points, 1,805-point k-mesh for the density of states): 21 s on 16 vCPUs (Intel Xeon)."]}}